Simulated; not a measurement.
{"formula": "Cs9InO4", "space_group": "I4/mcm", "property": "relaxed structure and formation energy", "method": {"name": "r²SCAN+rVV10", "program": "dft", "known_error": "On compounds with a large volume per atom in our tests, it missed measured formation enthalpies by 0.06 eV per atom and volumes by 1.7% on average. Its competing phases and elements may have used any of our builds. Put on one zero, their energies agreed within 0.13 meV per atom in nine of ten, but about one magnetic run in fifty ended in another state."}, "notes": ["A learned potential took the relaxation's first steps, and DFT finished it. No distortion of lower symmetry was looked for, except any that an order of spins or orbitals brings, so the crystal may be unstable against one.", "A label such as Cs1 counts that element's sites, in the structure's order.", "The formation energy is relative to bcc Cs, fcc In and O₂ molecules.", "Our list of phases has no other structure of this formula, so none was compared."], "caution": "Some of these results are doubtful; see the notes after them.", "structure": {"cell": {"a": 15.634, "c": 12.83}, "sites": [["Cs", "4c", 0, 0, 0], ["Cs", "8h", 0.0798, 0.5798, 0], ["Cs", "8h", 0.3331, 0.8331, 0], ["Cs", "16j", 0.2738, 0, 0.25], ["In", "4b", 0, 0.5, 0.25], ["O", "16l", 0.0751, 0.5751, 0.3476]], "relaxed_in": "r²SCAN+rVV10", "before_relaxation": {"source": "a calculated one from the Open Quantum Materials Database", "space_group": "I4/mcm", "cell": {"a": 15.203, "c": 13.066}, "sites": [["Cs", "4c", 0, 0, 0], ["Cs", "8h", 0.0844, 0.5844, 0], ["Cs", "8h", 0.3271, 0.8271, 0], ["Cs", "16j", 0.2657, 0, 0.25], ["In", "4b", 0, 0.5, 0.25], ["O", "16l", 0.0778, 0.5778, 0.3494]]}}, "values": {"formation_energy_eV_per_atom": -1.099, "energy_above_hull_meV_per_atom": 0, "cohesive_energy_eV_per_atom": 2.6, "band_gap_eV": 0.0, "states_at_fermi_level_per_eV_per_atom": 0.07, "unenhanced_sommerfeld_coefficient_mJ_per_K2_per_mol_of_atoms": 0.16, "density_g_per_cm3": 2.91, "volume_Å3_per_atom": 56.0, "magnetic_order": "antiferromagnetic", "kind_of_order_is_decided_in_this_method": true, "net_moment_μB_per_formula_unit": 0.0, "dimensions_of_bonding": 3, "is_polar": false, "nearest_neighbours_Å": {"In–O": 2.08, "Cs–O": 2.82, "Cs–Cs": 4.13}, "neighbours": {"Cs1": "8 Cs at 5.35 Å", "Cs2": "4 O at 3.11 Å [CsO₄, all to one side, with angles of 64, 78 and 111°]", "Cs3": "2 O at 2.82 Å (88° apart)", "Cs4": "2 O at 2.92 Å (72° apart), 1 In at 3.54 Å and 8 Cs (4 at 4.13 to 4.24 and 4 at 5.00 to 5.35 Å)", "In": "4 O at 2.08 Å [InO₄ tetrahedron]", "O": "1 In at 2.08 Å and 5 Cs (1 at 2.82, 2 at 2.92 and 2 at 3.11 Å) [OInCs₅ octahedron, uneven bonds, angles 69 to 118°]"}, "shortest_distances_of_other_pairs_Å": {"Cs–Cs": 3.53}, "lowest_mixture_of_other_formulas": [{"formula": "Cs11O3", "space_group": "P2_1/c", "share_of_atoms": 0.556, "formation_energy_eV_per_atom": -0.8, "structure_is_from": "the Materials Project"}, {"formula": "Cs8In2O7", "space_group": "P2_1/c", "share_of_atoms": 0.405, "formation_energy_eV_per_atom": -1.539, "structure_is_from": "the Materials Project"}, {"formula": "Cs2In3", "space_group": "I4/mmm", "share_of_atoms": 0.04, "formation_energy_eV_per_atom": -0.314, "structure_is_from": "the Materials Project"}], "energy_above_that_mixture_meV_per_atom": -19}, "notes_on_the_results": {"notes": ["The hull is built from a list of measured and predicted phases of these elements, in the same method. Most of those were relaxed by a learned potential and then loosely by DFT, which in a few left the potential's cell as it was. Unlike the crystal, the competing phases and elements weren't searched for opposed orders of spins that no one atom holds, which could lower some of them.", "The states at the Fermi level are averaged over about 0.1 eV. Its bands overlap so little that this average may be what gives it most of them, so they and the Sommerfeld coefficient are only rough.", "The relaxed crystal is itself among the listed phases, one built by analogy with a form of Cs₉AlO₄.", "Each spin is spread over several atoms or lies between them. The spin density's absolute value adds up to 1.83 μB per formula unit, and the moments within atomic spheres, without their signs, to 0.03. The state that counts as parallel spins has a net moment of 0.92 μB per formula unit, though part of that state's own spin density is opposed, so that its absolute value adds up to 1.31. DFT often gives a metal weak moments that the real one lacks, so this one's may not be real.", "Any gap is under 0.05 eV, as the valence and conduction bands touch or nearly do. They are at most 0.01 eV apart.", "Its bands, in r²SCAN+rVV10, touch or overlap only slightly, and that functional can close a real gap."]}, "run_times": {"relaxation_and_ground_state": ["The learned potential PET-MAD, first guess at the structure, which DFT may not use (28 atoms): 14 s on 4 vCPUs (Intel Xeon).", "r²SCAN+rVV10 single point, 11 runs: from 12 s (28 atoms, 3×3×3 k-mesh, light settings) to 19 min (28 atoms, 4×4×4 k-mesh, spin-polarised) on 16 vCPUs, summing to 47 min.", "r²SCAN+rVV10 single point, 7 runs (28 atoms, spin-polarised): from 1.8 min to 7.2 min (both of those: 3×3×3 k-mesh, light settings) on 4 vCPUs (Intel Xeon), summing to 38 min.", "r²SCAN+rVV10 relaxation, 5 runs (28 atoms): from 53 s (4×4×4 k-mesh, 4 steps) to 4.0 min (4×4×4 k-mesh, spin-polarised, 4 steps) on 16 vCPUs, summing to 8.8 min.", "r²SCAN+rVV10 single point with band energies, 2 runs (28 atoms, 4×4×4 k-mesh, spin-polarised): 3.4 min (bands at 8 k-points) and 7.8 min (bands at 53 k-points) on 16 vCPUs (Intel Xeon).", "Together these used 20 vCPU-hours."]}}